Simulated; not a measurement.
{"formula": "InAsS", "space_group": "P2_1/m", "property": "Seebeck coefficient against doping and temperature", "of": {"carriers": "holes"}, "method": {"name": "Boltzmann equation at a constant relaxation time, on r²SCAN's bands with spin–orbit coupling and without rVV10", "program": "The DFT code and BoltzTraP2 26.3.1", "known_error": "In our tests on six undoped semimetals at 300 K, it had the wrong sign in four, and missed the measured coefficients by 9 to 177 μV/K. In later tests with the DFT code on ScAs and WSi₂, whose bands overlap by over 1 eV, it had the right signs, and missed their small coefficients by up to 7 μV/K. Our only test on a doped crystal whose bands overlap by over 0.1 eV in r²SCAN was Cu₃SbSe₄, which is really a semiconductor, and there it missed measured coefficients by up to 340 μV/K."}, "notes": ["BoltzTraP2 interpolated the bands from 595 k-points that symmetry leaves distinct, and misses further points near the edges by about 7 meV.", "Each mass is that of one parabolic band with as many holes and the same conductivity or Seebeck coefficient. Those are of the holes alone, and count the undoped crystal's own among them.", "While one sign of carrier conducts, the coefficient depends on how the relaxation time changes with energy, and not on its length. The second set of values has scattering in proportion to the density of states, which in doped crystals missed measurements by more, nearly always falling short, and sometimes had the wrong sign. Among undoped semimetals it had the measured sign in CoSi, NbP, NbAs, TaAs and ScAs, but on r²SCAN's bands not in Fe₂VAl.", "Doping only moves the Fermi level in the static crystal's bands, which is crude at 10²¹ per cm³. Phonon drag and polarons are left out, and whether the crystal can be so doped or so heated isn't calculated."], "caution": "Some of these results are doubtful; see the notes after them.", "values": {"net_doping_per_cm3": [1e+18, 1e+19, 1e+20, 1e+21], "seebeck_coefficient_microvolt_per_K": {"300 K": [6, 8, 18, 20], "600 K": [-4, -2, 15, 35], "900 K": [-16, -14, 5, 48]}, "seebeck_coefficient_with_scattering_by_density_of_states_microvolt_per_K": {"300 K": [49, 50, 47, 6], "600 K": [48, 48, 48, 7], "900 K": [42, 42, 44, 12]}, "seebeck_coefficient_by_axis_microvolt_per_K": {"best conducting": {"300 K": [47, 47, 35, 19], "600 K": [56, 56, 53, 32], "900 K": [57, 58, 61, 45]}, "second": {"300 K": [-92, -71, 36, 23], "600 K": [-146, -133, 31, 42], "900 K": [-176, -170, -19, 59]}, "third": {"300 K": [-24, -47, -195, 45], "600 K": [-15, -30, -216, 62], "900 K": [-15, -22, -182, -60]}}, "conductivity_over_relaxation_time_1e18_per_ohm_m_s": {"300 K": [26, 26, 29, 77], "600 K": [32, 32, 33, 76], "900 K": [38, 38, 39, 76]}, "conductivity_over_relaxation_time_by_axis_1e18_per_ohm_m_s": {"best conducting": {"300 K": [49, 50, 63, 170], "600 K": [56, 57, 65, 170], "900 K": [65, 65, 72, 170]}, "second": {"300 K": [17, 16, 17, 57], "600 K": [23, 22, 21, 58], "900 K": [30, 29, 26, 59]}, "third": {"300 K": [13, 13, 6.5, 1.1], "600 K": [16, 16, 12, 1.2], "900 K": [21, 21, 18, 1.5]}}, "undoped_seebeck_coefficient_microvolt_per_K": {"300 K": 6, "600 K": -4, "900 K": -16}, "undoped_seebeck_coefficient_with_scattering_by_density_of_states_microvolt_per_K": {"300 K": 48, "600 K": 48, "900 K": 42}, "undoped_seebeck_coefficient_by_axis_microvolt_per_K": {"best conducting": {"300 K": 47, "600 K": 56, "900 K": 57}, "second": {"300 K": -94, "600 K": -147, "900 K": -176}, "third": {"300 K": -22, "600 K": -14, "900 K": -14}}, "undoped_conductivity_over_relaxation_time_1e18_per_ohm_m_s": {"300 K": 26, "600 K": 32, "900 K": 38}, "undoped_conductivity_over_relaxation_time_by_axis_1e18_per_ohm_m_s": {"best conducting": {"300 K": 49, "600 K": 56, "900 K": 64}, "second": {"300 K": 17, "600 K": 23, "900 K": 30}, "third": {"300 K": 13, "600 K": 16, "900 K": 21}}, "undoped_carriers_of_each_sign_per_cm3": {"300 K": 8.9e+19, "600 K": 1.3e+20, "900 K": 1.8e+20}, "fermi_level_below_the_valence_band_top_eV": {"300 K": [0.16, 0.17, 0.2, 0.57], "600 K": [0.17, 0.18, 0.21, 0.56], "900 K": [0.19, 0.19, 0.22, 0.55]}, "conductivity_mass_in_electron_masses": {"300 K": [0.13, 0.13, 0.15, 0.37], "600 K": [0.16, 0.17, 0.18, 0.37], "900 K": [0.2, 0.2, 0.22, 0.37]}, "seebeck_mass_in_electron_masses": {"300 K": [0.44, 0.44, 0.39, 0.66], "600 K": [0.4, 0.4, 0.39, 0.58], "900 K": [0.41, 0.41, 0.41, 0.55]}, "highest_power_factor_over_relaxation_time_1e10_W_per_m_K2_s": {"300 K": 3.0, "600 K": 9.3, "900 K": 17}, "doping_at_that_power_factor_per_cm3": {"300 K": 1e+21, "600 K": 1e+21, "900 K": 1e+21}, "seebeck_coefficient_at_that_power_factor_microvolt_per_K": {"300 K": 20, "600 K": 35, "900 K": 48}, "overlap_of_these_bands_eV": 0.21}, "structure": {"cell": {"a": 3.993, "b": 3.859, "c": 8.482, "beta": 94.36}, "sites": [["In", "2e", 0.2771, 0.25, 0.1715], ["As", "2e", 0.2983, 0.25, 0.485], ["S", "2e", 0.2272, 0.25, 0.8705]], "relaxed_in": "r²SCAN+rVV10", "starting_structure": "a calculated one from the Alexandria database"}, "ground_state": {"method": "r²SCAN+rVV10", "program": "dft", "energy_above_hull_meV_per_atom": 47, "magnetic_order": "none"}, "notes_on_the_results": {"notes": ["The undoped crystal's own electrons and holes change the coefficient by 10 μV/K or more up to 10²⁰ per cm³ at 300 K, up to 10²⁰ at 600 K and up to 10²⁰ at 900 K, and the second set's often at heavier doping and lower temperature too. Those values, of which some even have their sign reversed, hang on the overlap, and on giving electrons and holes the same relaxation time. r²SCAN can close a real gap. HSE06 gives these bands no gap.", "The bands have an overlap of 0.21 eV, against an overlap of 0.25 eV without spin–orbit coupling. A narrow gap or an overlap can change much with the method, and these results with it.", "Within 0.3 eV of their top, the valence bands have maxima at a point near k = (0.49, 0.05, 0.04) (2 valleys) and at a point near k = (0.49, 0.05, −0.54) (2 valleys, 0.10 eV lower). Here k is in the reciprocal axes of the conventional cell. Valleys with a barrier of under 15 meV between them count as one.", "If the real crystal has a gap, even HSE06 may leave it too narrow or closed, since the structure was relaxed without one, which can move the bonds that set it.", "The undoped values hang on the overlap, and the coefficient above all on the assumption that electrons and holes have the same relaxation time. At 600 and 900 K the two sets disagree even in its sign, so the bands alone don't settle it.", "The values without an axis are for grains of all orientations side by side. In so low a symmetry the axes are the conductivity's principal ones, which are found anew at each doping and temperature. It can conduct under 5% as well along the third as it does at best, so the coefficient there is of little use, and a few carriers of the other sign can set it.", "The highest power factor is sought among the dopings of 10¹⁷ to 10²¹ per cm³ that give the coefficient the carriers' own sign, and leave the Fermi level within 0.5 eV of the overlap. At 300, 600 and 900 K it is still rising at one of those limits. At 300, 600 and 900 K its coefficient is under 100 μV/K in size, so the carriers' own conduction of heat would leave a poor thermoelectric.", "The remaining notes are on the crystal's structure and ground state.", "The crystal's strongest bonds, judged by their lengths, formed layers before its relaxation, and now form a three-dimensional network.", "Started from a learned potential's guess instead, DFT relaxes the crystal into another form, with space group P2_1/m and 23.85 Å³ per atom, which is 15 meV per atom lower, and which the energy above the hull doesn't count."]}, "run_times": {"this_property": ["r²SCAN single point (6 atoms, 64 k-points): 13 s on 4 vCPUs (AMD EPYC 7R43).", "r²SCAN single point, 2 runs (6 atoms): 11 s (294 k-points) and 16 s (700 k-points) on 4 vCPUs (AMD EPYC).", "r²SCAN single point with band energies, 2 runs (6 atoms, 360 k-points): 9 s (bands at 470 k-points) and 16 s (bands at 1,588 k-points) on 16 vCPUs (AMD EPYC).", "r²SCAN single point with band energies, 2 runs (6 atoms, 360 k-points): 13 s (bands at 45 k-points) and 15 s (bands at 38 k-points) on 4 vCPUs (AMD EPYC).", "r²SCAN+SOC single point with band energies, 3 runs (6 atoms, 432 k-points): from 20 s (bands at 88 k-points) to 27 s (bands at 263 k-points) on 16 vCPUs (AMD EPYC), summing to 69 s.", "BoltzTraP2, band interpolation and Boltzmann transport (6 atoms, 4 bands, 595 irreducible k-points): 5 s on 4 vCPUs (AMD EPYC).", "BoltzTraP2, band interpolation and search for valleys (6 atoms, 4 bands, 595 irreducible k-points): 6 s on 4 vCPUs (AMD EPYC).", "Together these used 30 vCPU-minutes."]}}